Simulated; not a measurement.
{"formula": "TlFeCrF6", "space_group": "Cc", "property": "band gap", "method": {"name": "HSE06, without phonons or spin–orbit coupling, but for the values that name the coupling", "program": "dft", "known_error": "In our tests on 44 magnetic insulators of 3d metals, HSE06 missed the measured gap, mostly an edge of absorption, by 0.7 eV on average, and was usually too wide."}, "notes": ["The least direct gap is taken within one spin.", "HSE06's band edges were sought on its k-mesh, at points where the ground state's bands lie at or near their edges, and where its own levels pointed to a narrower gap. So a place that symmetry doesn't fix is usually taken from those bands, and is only rough.", "Excitations within a partly filled d shell can absorb light far below this gap.", "That is with the moments along c, and is only an estimate, since a magnet's band edges may be other states in the two methods.", "Coordinates of k are in the reciprocal axes of the conventional cell.", "The remaining notes are on the crystal's structure and ground state.", "The crystal's structure is within 0.1 Å of space group P-31c.", "r²SCAN+U can choose the wrong magnetic order, or give one to a crystal that really has none.", "With a U, an order of the d orbitals can distort a crystal far more than it really does."], "caution": "The crystal's structure or ground state is in some doubt; see the notes after the results.", "values": {"band_gap_eV": 3.33, "gap_type": "between opposite spins", "valence_top_at": "zone-boundary point k = (0.5, 0.5, −0.5)", "conduction_bottom_at": "near k = (0.25, 0.83, 0.33)", "least_direct_gap_eV": 3.97, "least_direct_gap_at": "zone-boundary point k = (0.5, 0.5, 0)", "band_gap_with_spin_orbit_eV": 3.29, "sizes_of_the_largest_moments_within_atomic_spheres_μB": {"Fe": 3.5, "Cr": 2.43}}, "structure": {"cell": {"a": 5.401, "b": 9.276, "c": 11.969, "beta": 90.18}, "sites": [["Tl", "4a", 0, 0.0001, 0], ["Fe", "4a", 0.0011, 0.3322, 0.25], ["Cr", "4a", 0.0016, 0.3331, 0.7498], ["F", "4a", 0.1282, 0.486, 0.8405], ["F", "4a", 0.1695, 0.1898, 0.8373], ["F", "4a", 0.2046, 0.1831, 0.3379], ["F", "4a", 0.2924, 0.3207, 0.6595], ["F", "4a", 0.3301, 0.3067, 0.1602], ["F", "4a", 0.3719, 0.0087, 0.1633]], "relaxed_in": "r²SCAN+U (U = 2.5 eV on Fe and 1 eV on Cr)", "starting_structure": "a calculated one from the Alexandria database"}, "ground_state": {"method": "r²SCAN+U", "program": "dft", "energy_above_hull_meV_per_atom": 30, "band_gap_eV": 2.51, "band_gap_with_spin_orbit_eV": 2.47, "magnetic_order": "ferromagnetic", "kind_of_order_is_decided_in_this_method": false}, "notes_on_the_results": {"notes": ["The valence top is in the minority spin, and the conduction bottom in the other.", "The gap with spin–orbit coupling is HSE06's, less the 0.04 eV that the coupling takes from the gap in r²SCAN+U on this structure.", "The remaining notes are on the crystal's structure and ground state.", "The crystal's relaxation began in space group P-31c with 18 atoms in the primitive cell, and didn't keep that symmetry.", "The magnetic order is undecided, since the lowest states are too close to rank with confidence."]}, "run_times": {"this_property": ["HSE06 single point with band energies (18 atoms, 30 k-points, bands at 7 k-points, spin-polarised): 2.4 min on 16 vCPUs (Intel Xeon)."]}}